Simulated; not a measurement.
{"formula": "LaPdAgSi2", "space_group": "I-4m2", "property": "orbital make-up of the electronic states", "method": {"name": "r²SCAN, with Löwdin's projections of the states", "program": "our DFT code", "known_error": "In our tests on 61 crystals, our DFT code and VASP agreed within 0.05 eV on a centre and 1 point on a share nine times in ten, but another choice of orbitals often changes a share by 10 to 60% of itself, and typically moves a centre by 0.1 eV, or by 0.3 for an early metal's d and 0.7 for a metal's p."}, "notes": ["Our DFT code projects the states on free atoms' orbitals, made orthogonal by Löwdin's method, and our own script averages over energy, so counts and shares are approximate.", "A shell's centre is the mean energy of the middle 80% of its filled states, over all its element's atoms, and its marks are the means around their 10% and 90% points. Its count includes its share of the bonds, so a formally empty shell has one too.", "Energies are from the Fermi level, and states are counted down to −12 eV, or −17 for La 5d and Si 3p. A shell may have gaps between its marks, so its centre is a mean and needn't be a level. Weight in a distant band can pull a mark far out, and the centre too.", "Densities of states are of both spins, and are converged to about 5%, except beside narrow peaks and in dips. Those at the Fermi level are averaged over about 0.1 eV, so beside a steep edge they take in its tail.", "The rest of the states lies in shells that aren't named, such as most elements' outer s, or in no orbital, as between the atoms. Most metals' empty p shells aren't projected on, so their neighbours' counts and shares take in part of that weight.", "The d shell of La is wide enough to take in part of the neighbours' states, so its weight in the filled states and at the Fermi level can be too high.", "The f shell of La is empty in the free atom, so its count is mixed in from other states, and its weight in the filled states and at the Fermi level depends much on the projection."], "structure": {"cell": {"a": 4.301, "c": 10.253}, "sites": [["La", "2a", 0, 0, 0], ["Pd", "2c", 0, 0.5, 0.25], ["Ag", "2d", 0, 0.5, 0.75], ["Si", "4e", 0, 0, 0.3845]], "relaxed_in": "r²SCAN", "starting_structure": "a calculated one from the Open Quantum Materials Database"}, "values": {"filled_shells": {"La 5d": {"electrons_per_atom": 2.2, "centre_eV": -2.56, "lower_mark_eV": -7.7, "upper_mark_eV": -0.4}, "La 4f": {"electrons_per_atom": 0.2, "centre_eV": -2.04, "lower_mark_eV": -5.9, "upper_mark_eV": -0.2}, "Pd 4d": {"electrons_per_atom": 9.3, "centre_eV": -3.35, "lower_mark_eV": -4.8, "upper_mark_eV": -1.5}, "Ag 4d": {"electrons_per_atom": 9.7, "centre_eV": -5.59, "lower_mark_eV": -6.4, "upper_mark_eV": -3.9}, "Si 3p": {"electrons_per_atom": 3.0, "centre_eV": -3.17, "lower_mark_eV": -6.7, "upper_mark_eV": -0.7}}, "states_at_the_fermi_level_per_eV_per_atom": 0.36, "mean_states_per_eV_per_atom_in_ranges_from_the_fermi_level": {"−1.5 to 0 eV": 0.61, "−0.3 to 0 eV": 0.37, "0 to 0.3 eV": 0.34, "0 to 1.5 eV": 0.28}, "shares_at_the_fermi_level_percent": {"Si 3p": 37, "La 5d": 27, "Pd 4d": 13, "La 4f": 5, "Ag 4d": 4, "the rest": 14}, "states_at_the_fermi_level_per_eV_per_atom_of_its_element": {"La 5d": 0.5, "La 4f": 0.082, "Pd 4d": 0.24, "Ag 4d": 0.078, "Si 3p": 0.33}}, "ground_state": {"method": "r²SCAN", "program": "our DFT code", "energy_above_hull_meV_per_atom": 18, "magnetic_order": "none"}, "notes_on_the_results": {"notes": ["Within 1.5 eV of the Fermi level the density of states, per eV and atom and averaged over about 0.1 eV, is highest (1.01) at −1.00 eV. It stays above half of that from −1.88 to −0.58 eV, which reaches beyond those 1.5 eV. Within 1.5 eV of the Fermi level it is lowest (0.20) at +1.05 eV."]}, "run_times": {"this_property": ["Our DFT code, r²SCAN single point with density of states (5 atoms, 9×9×9 k-mesh, 17×17×17 k-mesh for the density of states): 45 s on 4 vCPUs (AMD EPYC)."]}}